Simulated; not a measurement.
{"formula": "CrRhSe4", "space_group": "C2/m", "property": "one free layer's structure and bands, and the energy to peel it off the crystal", "method": {"name": "r²SCAN+rVV10", "program": "dft", "known_error": "Layers with moments or a Hubbard U are all but untested against measurement, and in our tests of r²SCAN+rVV10 on others its exfoliation energies lay within the wide scatter of measurements for three crystals and 35% under the one measurement for a fourth, and of gapless layers only graphene has been compared, whose work function it put 0.3 eV too low."}, "notes": ["Energies are for each Å² that the layer has in the crystal.", "The layer's values leave out spin–orbit coupling.", "The free layer keeps the order of spins that it has within the crystal, though the crystal as a whole is antiferromagnetic, and no other was tried.", "r²SCAN can give a metal moments that the real one lacks, so the layer's may be false, and so may the bands that it has with them.", "The shortest contact between the crystal's layers is Se–Se.", "The layer was relaxed with about 14 Å of vacuum between its images, keeping its symmetry, and wasn't tested for distortions or unstable vibrations. Its cell is converged to about 0.3% by its stress, with any steps made between relaxations in fixed cells.", "The space group and the ground state are the bulk crystal's, as are the sizes of the errors in the later notes, though their warnings about the method hold for the layer too.", "The remaining notes are on the crystal's structure and ground state.", "Without a U, r²SCAN+rVV10 can turn an insulating sulfide or selenide with moments into a metal, as r²SCAN did GaV₄S₈ in our tests, though most such metals had no gap in HSE06 either.", "r²SCAN+rVV10 can give a metal moments that are too large, or that the real one lacks, and can choose the wrong order."], "caution": "Some of these results are doubtful; see the notes after them.", "structure": {"free_layer": {"layer_group_in_its_standard_setting": "p2/m11", "cell": {"a": 3.476, "b": 5.802, "gamma": 90.0}, "columns": ["element", "x", "y", "height_Å", "moment_within_its_sphere_μB"], "atoms": [["Cr", 0.0, 0.0, 0.0, 2.67], ["Rh", 0.5, 0.5, 0.0, 0.12], ["Se", 0.5, 0.161, -1.529, -0.09], ["Se", 0.0, 0.6609, -1.503, -0.06], ["Se", 0.0, 0.3391, 1.503, -0.06], ["Se", 0.5, 0.839, 1.529, -0.09]], "relaxed_in": "r²SCAN+rVV10"}, "bulk_crystal": {"cell": {"a": 12.348, "b": 3.616, "c": 6.087, "beta": 118.94}, "sites": [["Cr", "2a", 0, 0, 0], ["Rh", "2d", 0, 0.5, 0.5], ["Se", "4i", 0.129, 0, 0.4663], ["Se", "4i", 0.3708, 0, 0.0349]], "relaxed_in": "r²SCAN+rVV10", "starting_structure": "a calculated one from the Alexandria database"}}, "values": {"exfoliation_energy_meV_per_Å2": 30.1, "exfoliation_energy_meV_per_atom": 110, "exfoliation_energy_without_relaxing_the_layer_meV_per_Å2": 39.1, "layer_band_gap_eV": 0.0, "layer_states_at_fermi_level_per_eV_per_atom": 0.62, "layer_work_function_eV": 5.82, "layer_magnetic_order": "ferromagnetic", "layer_net_moment_μB_per_formula_unit": 2.67, "layer_thickness_between_outermost_nuclei_Å": 3.06, "layer_strain_when_freed_percent": {"least": -4.7, "greatest": -3.9}, "layer_spacing_in_the_crystal_Å": 5.4, "shortest_contact_between_layers_Å": 3.3}, "ground_state": {"method": "r²SCAN+rVV10", "program": "dft", "energy_above_hull_meV_per_atom": 102, "magnetic_order": "antiferromagnetic"}, "notes_on_the_results": {"notes": ["The layer's energy falls unusually far as it relaxes. That may mean that its electrons have settled in another state than the crystal's, and then its values are false."]}, "run_times": {"this_property": ["r²SCAN+rVV10 single point, 11 runs (spin-polarised): from 14 s (6 atoms, 160 k-points, cell with vacuum) to 3.0 min (12 atoms, 810 k-points) on 16 vCPUs, summing to 13 min.", "r²SCAN+rVV10 relaxation in a fixed cell, 6 runs (6 atoms, 135 k-points, spin-polarised, cell with vacuum): from 15 s to 19 s (both of those: 4 steps) on 16 vCPUs (AMD EPYC), summing to 1.7 min.", "r²SCAN+rVV10 single point with band energies (6 atoms, 160 k-points, bands at 211 k-points, spin-polarised, cell with vacuum): 20 s on 16 vCPUs (Intel Xeon).", "Together these used 4.1 vCPU-hours."]}}